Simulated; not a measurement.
{"subject": "Diffusion of one Ru adatom on Cu(100) with Ti in a quarter of its top layer", "series": ["Adatoms on Cu(100) with Ti in a quarter of its top layer, in which the adatom changes", "Ru adatoms on Cu(100), with a solute in a quarter of its top layer, in which the solute changes"], "substrate": "The cell has Cu₇₆Ti₄ and one adatom, in 10.08 × 10.08 Å at 90°, and is 22.6 Å high. It was cut from the fcc crystal (a = 3.564 Å in PBEsol), with close-packed rows along x, and its lowest 32 atoms are held. The added element's arrangement is a chosen model, p(2×2), and wasn't compared with others, such as mixed, clustered or misfitted ones. In PBEsol the slab's moments of over 0.3 μB are all parallel. The clean slab was relaxed in each semilocal method, also from one random shake, which found nothing lower by over 0.02 eV. No other reconstruction was tried, whatever the real face does.", "method": {"PBEsol": "Plane-wave PAW in the DFT code, with a cutoff of 420 eV (the middle of a smooth one), 3 × 3 k-points centred on Γ, Gaussian smearing of 0.15 eV extrapolated to zero, and a dipole correction. Spin is collinear, with a free moment. Each site and saddle is converged to 0.03 eV/Å on DFT's own forces, and each saddle's DFT curvature along its path is negative or nearly zero, unless a doubt says otherwise. Forces had an SCF tolerance of 1e-6 eV an atom, which is looser than the default. Each energy had the default, and the program's search for lower electronic states. In a magnetic slab that search keeps the order of the slab's moments.", "r²SCAN+rVV10": "Converged in the same way at its own lattice constant (-0.1%), with a cutoff of 450 eV. Its points began at PBEsol's, and it had no search of its own for other sites or paths.", "RPBE": "Converged in the same way at its own lattice constant (+3.1%), with a cutoff of 420 eV. Its points began at PBEsol's, and it had no search of its own for other sites or paths.", "search": "The learned potential PET-MAD-S v1.6.0, corrected to this case's 65 PBEsol points, proposed the structures. From 9 unlike places it found 1 site and traced 2 paths between sites, and 5 exchanges with one surface atom, of which DFT followed the lowest if it came within about 0.6 eV of the hops. Every energy here is DFT's, but which sites a saddle joins, and the stability of each point in other directions, rest on that corrected potential.", "left_out": "The energies have no zero-point or thermal part, and no spin–orbit coupling. The cell is neutral, and the surface has no defects but those named."}, "known_errors": ["No measurement on a strained, capped, alloyed or partly covered metal was compared. Against 87 measured barriers on flat faces, mostly of metals, r²SCAN+rVV10's median error is 26% (0.08 eV), more often too high than too low, which misses our mark of 20%. Between cases that share an adatom or a substrate and differ by over 0.1 eV, it has the right order in 169 of 186 pairs, with a mean error of 47% of the mean difference. The measurements have errors too, and those of different laboratories sometimes differ severalfold. On the 67 that all three have, the median errors are 25% in r²SCAN+rVV10, 26% in PBEsol and 19% in RPBE.", "Against 26 measured adsorption energies of metal atoms, nearly all on metals, r²SCAN+rVV10's median error is 26% (0.53 eV; always guessing the measured median gives 15%), and it binds too strongly in 21. That misses our mark of 10%.", "A harder search from other starts, begun on another potential, was made for 24 random cases of this sort. It changed none of 31 barriers by over 0.03 eV, and 2 more had a value in only one of the searches. Rearranged structures are only met by chance, and it met one over 0.1 eV below the usual search's lowest in 1 of those cases. In one its lowest site was 1.6 eV (20%) higher.", "In 15 random cases on flat metals, two more layers with a finer k-mesh and more vacuum changed barriers by a mean of 0.01 eV (2% of their mean size) and at most 0.03 eV, and adsorption energies by a mean of 0.04 eV (1% or less of their mean size) and at most 0.14 eV. In 1 case the larger cell gave no barrier. In one more the two cells' lowest sites were unlike structures, 2.8 eV apart.", "In 11 random cases on flat metals, a wider cell changed barriers by a mean of 0.01 eV (3% of their mean size) and at most 0.07 eV, and adsorption energies by a mean of 0.04 eV (1% of their mean size) and at most 0.11 eV. In one more the two cells' lowest sites were unlike structures, 1.1 eV apart."], "meanings": "An adsorption energy is from the clean slab and the free atom, and is negative where the atom binds. A barrier for hopping is the highest saddle on the lowest route that was found from the adatom's lowest site to a copy of it, less that site's energy. A structure counts as rearranged, and not as a site, if an atom of the slab has left its place, or if the adatom lies over 2 Å below where it would touch the slab from above (by covalent radii).", "doubts": ["Some of these results are doubtful; see the notes after them."], "energies_eV": {"barrier for hopping, in the easiest direction": {"PBEsol": 1.199, "r²SCAN+rVV10": 1.211, "RPBE": 1.105}, "adsorption energy": {"PBEsol": -6.799, "r²SCAN+rVV10": -5.669, "RPBE": -5.325}}, "not_found": ["PBEsol has no barrier for exchange with a surface atom, as it didn't converge on a saddle at the top of the path.", "The energy after an exchange from the adatom's lowest site isn't given in PBEsol, as a structure that it uses has a whole endless row of the surface slid along, which only so small a cell allows.", "The adsorption energy in the rearranged structure isn't given in PBEsol, as a structure that it uses has a whole endless row of the surface slid along, which only so small a cell allows."], "agreement_between_methods": ["The barrier for hopping spans 0.106 eV among these 3 methods, or 9% of their mean size.", "The adsorption energy spans 1.474 eV among these 3 methods, or 25% of their mean size.", "They agree on the sign of each energy that more than one of them gives."], "rates_per_second": {"about": "At 25, 100, 250 and 400 °C, for crossing one copy of that saddle from the site that its barrier counts from, by transition-state theory with no tunnelling or recrossing. Every method takes PBEsol's prefactors, which treat the adatom alone, on a held slab, as a quantum harmonic oscillator. The prefactors haven't been checked against measurements, and an error of 0.1 eV in a barrier changes a rate 49-fold at 25 °C and 5.6-fold at 400 °C.", "hopping, in the easiest direction": {"prefactor": "9.5e12, 9.3e12, 9.2e12, 9.2e12 (from vibrations of 3.8, 4.0 and 6.7 THz at the site, and 1.9 and 5.8 THz across the saddle)", "PBEsol": "5.1e-8, 6.0e-4, 2.6e1, 9.7e3", "r²SCAN+rVV10": "3.2e-8, 4.1e-4, 2.0e1, 7.9e3", "RPBE": "2.0e-6, 1.1e-2, 2.1e2, 4.9e4", "fastest_over_slowest": "62, 27, 10, 6.2"}}, "routes_in_PBEsol": {"barrier for hopping, in the easiest direction": "Routes of this height span the whole plane. On the corrected potential one of them has 2 moves, of 2.8 and 2.2 Å, and advances by (0.0, -5.0) Å."}, "sites_and_saddles_in_PBEsol": {"lowest site": {"place": "0.2 Å from a fourfold hollow", "nearest_neighbours_A": "1 Ti at 1.99", "height_over_the_clean_slab's_outermost_atom_A": 1.33, "most_displaced_atom_of_the_slab": "Ti, by 0.30 Å", "adatom's_Bader_charge_e": -0.4, "adatom's_Hirshfeld_moment_muB_along_the_top_layer's": -0.02, "change_in_the_work_function_eV": -0.03, "atoms_around_the_adatom_A": "Ru 0.00 0.00 0.00; Ti -1.19 -1.19 -1.06; Cu 1.44 -1.15 -1.61; Cu -1.15 1.44 -1.61; Cu 1.47 1.47 -1.51; Cu 0.13 0.13 -3.32; Cu 0.12 -2.37 -3.34; Cu -2.37 0.13 -3.34"}, "saddle of the hop": {"energy_over_the_lowest_site_eV": 1.199, "nearest_neighbours_A": "2 Ti at 2.35, 1 Cu at 2.37", "height_over_the_clean_slab's_outermost_atom_A": 1.34, "most_displaced_atom_of_the_slab": "Cu, by 0.71 Å", "adatom's_Bader_charge_e": -0.66, "adatom's_Hirshfeld_moment_muB_along_the_top_layer's": 0.02, "change_in_the_work_function_eV": -0.11, "adatom's_rough_share_of_the_motion_along_the_path": 0.54, "atoms_around_the_adatom_A": "Ru 0.00 0.00 0.00; Ti 2.05 0.00 -1.14; Ti -2.05 0.00 -1.14; Cu 0.00 0.00 -2.37; Cu 0.00 2.32 -1.46; Cu 0.00 -2.32 -1.46; Cu 2.54 2.49 -1.60; Cu 2.54 -2.49 -1.60; Cu -2.54 -2.49 -1.60; Cu -2.54 2.49 -1.60; Cu 1.40 1.37 -3.49; Cu 1.40 -1.37 -3.49; Cu -1.41 1.37 -3.49; Cu -1.41 -1.37 -3.49"}, "end of the exchange": {"energy_over_the_lowest_site_eV": -1.17, "nearest_neighbours_A": "1 Ti at 2.30, 1 Ti at 2.37, 1 Cu at 2.42", "height_over_the_clean_slab's_outermost_atom_A": -0.18, "most_displaced_atom_of_the_slab": "Cu, by 2.89 Å, with its neighbours 1 Cu at 2.44, 2 Cu at 2.45, 1 Cu at 2.47, 1 Cu at 2.65, 1 Cu at 2.67, 1 Ti at 2.76, 1 Ti at 2.81 Å", "adatom's_Bader_charge_e": -0.67, "adatom's_Hirshfeld_moment_muB_along_the_top_layer's": 0.01, "change_in_the_work_function_eV": 0.16, "atoms_around_the_adatom_A": "Ru 0.00 0.00 0.00; Ti 0.04 2.29 0.23; Ti 2.11 -1.03 0.34; Cu -1.29 -1.25 1.62; Cu 1.15 1.18 -1.90; Cu 1.03 -1.37 -1.94; Cu -1.40 1.19 -1.83; Cu -0.05 -2.65 0.01; Cu -1.50 -1.35 -1.76; Cu -2.74 0.00 0.04; Cu 2.48 1.44 0.22; Cu -2.65 2.45 -0.10; Cu -0.22 -0.08 -3.64; Ti -2.84 -2.61 0.14; Cu 3.50 -1.32 -1.90"}, "rearranged structure": {"energy_over_the_lowest_site_eV": -0.155, "nearest_neighbours_A": "1 Ti at 2.00", "height_over_the_clean_slab's_outermost_atom_A": 1.36, "most_displaced_atom_of_the_slab": "Cu, by 2.56 Å, with its neighbours 1 Cu at 2.43, 1 Cu at 2.44, 1 Ru at 2.45, 1 Ti at 2.47, 1 Cu at 2.48, 1 Cu at 2.50, 1 Cu at 2.53, 1 Cu at 2.54, 1 Ti at 2.67 Å", "adatom's_Bader_charge_e": -0.4, "adatom's_Hirshfeld_moment_muB_along_the_top_layer's": -0.01, "change_in_the_work_function_eV": -0.07, "atoms_around_the_adatom_A": "Ru 0.00 0.00 0.00; Ti -1.23 1.09 -1.14; Cu 1.40 1.19 -1.63; Cu -1.17 -1.57 -1.54; Cu 1.45 -1.31 -1.59; Cu 0.07 -0.13 -3.35; Cu 0.06 2.37 -3.36; Cu -2.39 -0.12 -3.36; Cu 1.35 3.62 -1.64"}}, "clean_surface": {"work_function_eV": {"PBEsol": 4.12, "r²SCAN+rVV10": 4.0, "RPBE": 3.79}, "top_layer's_d_band_centre_from_the_Fermi_level_eV": {"PBEsol": {"Cu": -2.67, "Ti": 0.42}}, "largest_Hirshfeld_moment_of_an_atom_muB": {"PBEsol": 0.88, "r²SCAN+rVV10": 1.4, "RPBE": 1.29}}, "free_atom": {"moment_muB": {"PBEsol": 4.0, "r²SCAN+rVV10": 4.0, "RPBE": 4.0}}, "notes_on_the_results": {"doubts": ["PBEsol converged on a lower saddle than the one given, which the search's last paths don't include, so it may have missed a lower route.", "The search met a structure in which the atom has gone beneath the surface, or displaced or reacted with its atoms, and which is 0.15 eV lower in PBEsol. So any barriers are those of a metastable adatom, and the barrier to that structure, which wasn't calculated, may be lower.", "For the saddle of the hop, the program warned in r²SCAN+rVV10 that it couldn't confirm the electronic state as the lowest."]}, "run_times": ["r²SCAN+rVV10 relaxation of a bulk metal in the DFT code (1 atoms): 8 s on 8 vCPUs (AMD EPYC).", "r²SCAN+rVV10 relaxation of a clean slab (80 atoms): 1,816 s on 16 vCPUs (AMD EPYC).", "PBEsol relaxation of a bulk metal in the DFT code (1 atoms): 7 s on 8 vCPUs (AMD EPYC).", "PBEsol relaxation of a clean slab, 2 runs (80 atoms): 55 to 816 s each on 16 vCPUs (AMD EPYC).", "search for sites and paths on the learned potential PET-MAD-S v1.6.0 (81 atoms): 446 s on 8 vCPUs (Intel Xeon).", "PBEsol single points that steer the search in the DFT code, 12 runs (81 atoms): 300 to 1,290 s each on 16 vCPUs (AMD EPYC, AMD EPYC 9755, Intel Xeon).", "search for sites and paths on the learned potential PET-MAD-S v1.6.0, corrected to the DFT points so far, 6 runs (81 atoms): 716 to 1,228 s each on 8 vCPUs (AMD EPYC, Intel Xeon).", "PBEsol points that settle a minimum, and its search for lower states, in the DFT code, 4 runs (81 atoms): 566 to 1,887 s each on 16 vCPUs (AMD EPYC).", "PBEsol points that settle a saddle, and its search for lower states, in the DFT code, 6 runs (81 atoms): 634 to 1,290 s each on 16 vCPUs (AMD EPYC, Intel Xeon, Intel Xeon 6975P-C).", "PBEsol single point of a clean slab, with the search for lower states, in the DFT code (80 atoms): 856 s on 16 vCPUs (AMD EPYC).", "PBEsol states of a free atom in the DFT code (1 atoms): 14 s on 8 vCPUs (AMD EPYC).", "PBEsol single points for the adatom's vibrations in the DFT code, 2 runs (81 atoms): 483 to 515 s each on 16 vCPUs (AMD EPYC, Intel Xeon).", "r²SCAN+rVV10 single point of a clean slab, with the search for lower states, in the DFT code (80 atoms): 2,162 s on 16 vCPUs (AMD EPYC).", "r²SCAN+rVV10 states of a free atom in the DFT code (1 atoms): 40 s on 8 vCPUs (AMD EPYC).", "r²SCAN+rVV10 points that settle a minimum, and its search for lower states, in the DFT code (81 atoms): 1,879 s on 16 vCPUs (Intel Xeon 6975P-C).", "r²SCAN+rVV10 points that settle a saddle, and its search for lower states, in the DFT code (81 atoms): 4,364 s on 16 vCPUs (Intel Xeon).", "RPBE relaxation of a bulk metal in the DFT code (1 atoms): 6 s on 8 vCPUs (AMD EPYC).", "RPBE relaxation of a clean slab, 2 runs (80 atoms): 72 to 869 s each on 16 vCPUs (AMD EPYC).", "RPBE single point of a clean slab, with the search for lower states, in the DFT code (80 atoms): 989 s on 16 vCPUs (AMD EPYC).", "RPBE states of a free atom in the DFT code (1 atoms): 16 s on 8 vCPUs (AMD EPYC).", "RPBE points that settle a minimum, and its search for lower states, in the DFT code (81 atoms): 945 s on 16 vCPUs (Intel Xeon 6975P-C).", "RPBE points that settle a saddle, and its search for lower states, in the DFT code (81 atoms): 931 s on 16 vCPUs (Intel Xeon)."]}